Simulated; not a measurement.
{"formula": "AgGa(SO4)2", "space_group": "C2/m", "property": "effective masses", "method": {"name": "r²SCAN without spin–orbit coupling or phonons, as the bare bands' conductivity masses, averaged over each edge's carriers at 300 K", "program": "The DFT code and BoltzTraP2 26.3.1", "known_error": "We have no test on bands as narrow as its holes', whose masses depend strongly on the functional, and whose real carriers often hop as small polarons, while in our tests the electrons' masses of 12 semiconductors were 8% off HSE06's."}, "notes": ["A carrier's mass is the harmonic mean over directions.", "The distance to the next band is the least at one k-point, among the states within 0.1 eV of the edge.", "Coordinates of k are in the reciprocal axes of the conventional cell.", "The remaining notes are on the crystal's structure and ground state.", "r²SCAN puts Cu's and Ag's filled d levels too high, so such a compound's gap is typically 0.8 to 1.5 eV too narrow, and can close."], "values": {"electron_mass_mₑ": 0.49, "electron_masses_by_direction_mₑ": {"along b": 0.43, "at 3° from [10−1]": 0.5, "at 8° from [101]": 0.56}, "electron_density_of_states_mass_mₑ": 0.49, "effective_density_of_conduction_states_at_300_K_per_cm3": 8.6e+18, "conduction_bottom_at": "Γ", "distance_to_the_next_conduction_band_eV": 2.26, "hole_mass_mₑ": 6.1, "hole_masses_by_direction_mₑ": {"at 2° from [10−1]": 3.8, "along b": 5.6, "at 7° from [101]": 19}, "hole_density_of_states_mass_mₑ": 11, "effective_density_of_valence_states_at_300_K_per_cm3": 9.1e+20, "valence_top_at": "near k = (0, 0.66, 0.5)", "distance_to_the_next_valence_band_eV": 0.17}, "structure": {"cell": {"a": 7.945, "b": 5.131, "c": 7.265, "beta": 91.77}, "sites": [["Ag", "2a", 0, 0, 0], ["Ga", "2c", 0, 0, 0.5], ["S", "4i", 0.3608, 0, 0.7129], ["O", "4i", 0.2386, 0, 0.5553], ["O", "4i", 0.2874, 0, 0.8919], ["O", "8j", 0.0291, 0.2645, 0.3056]], "relaxed_in": "r²SCAN", "starting_structure": "a calculated one from the Materials Project"}, "ground_state": {"method": "r²SCAN", "program": "dft", "energy_above_hull_meV_per_atom": 0, "magnetic_order": "none"}, "run_times": {"this_property": ["r²SCAN single point with band energies (12 atoms, 60 k-points, bands at 105 k-points): 13 s on 4 vCPUs (AMD EPYC).", "r²SCAN single point with band energies, 4 runs (12 atoms, 60 k-points): from 8 s (bands at 150 k-points) to 13 s (bands at 320 k-points) on 16 vCPUs (AMD EPYC), summing to 44 s.", "BoltzTraP2, band interpolation and Boltzmann transport (12 atoms, 3 bands, 515 irreducible k-points): 9 s on 4 vCPUs (AMD EPYC).", "Together these used 13 vCPU-minutes."]}}